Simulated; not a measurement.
{"material": "amorphous Al₀.₆La₀.₄O₁.₅ on Ge", "family": "amorphous insulators on silicon, germanium and other cubic channels", "design": {"channel": "Ge", "host": "Al", "guest": "La", "share": 0.4, "nitrogen": 0}, "what": "one cell of amorphous Al₀.₆La₀.₄O₁.₅", "formula": "Al25La17O63", "method": "Quenched from the melt with the learned potential PET-MAD, which also gave the vibrations, and relaxed with its cell in r²SCAN (our DFT code). The gap with vibrations is from one snapshot, so its difference from the gap at rest is noisy. A gap is at Γ. It passes over one filled level for every 20 anions, and up to as many empty ones that are spread over fewer than ten atoms. The optical permittivity is from r²SCAN in VASP.", "check_against_measurements": {"summary": "This method failed its check, against internal photoemission from one group on 12 channels and photoemission from seven groups on silicon. Between channels, a change in the insulator's conduction edge over the channel's valence edge was 0.68 eV off (root mean square), where 0.5 was allowed and predicting no change gives 0.70. A change of insulator was 0.69 eV off for electrons, against 0.64, and 0.87 for holes, against 0.92. Without silica, both were about twice as far off as predicting no change. Against internal photoemission, the conduction edges of insulators other than silica lay 0.5 eV too low on silicon, on average, and 0.5 eV too high on germanium. Barriers for holes were 0.7 eV too high on average, and Al₂O₃'s and HfO₂'s on silicon 0.9 to 2.3 eV too high. Nine of the alloy channels weren't compared, SiGe among them. The channel's gap, which the barrier for electrons subtracts, is unchecked, as are the density, the permittivity and the bonds.", "properties": {}}, "caveats": ["By our own rule, a cell is partly crystallised if its cations' strongest Bragg peak is over half a perfect crystal's. Glassy ones have 0.15 to 0.4 of it, and some lie between.", "The hybrid's gaps of these glasses can miss those of real films by about 2 eV either way. Silica's is 9.9 eV against a measured 8.9 (Afanas'ev and Stesmans, 2000)."], "quench_ps": 13.8, "partly_crystallised": false, "density_g_cm3": 4.427, "optical_permittivity_zz": 3.256, "gap_ev": {"r2scan": 4.147, "hse06": 5.227, "dielectric_dependent_pbe0": 6.494, "dielectric_dependent_pbe0_with_vibrations": 6.252}, "cations": {"Al": {"anions_around": 4.04, "median_bond_angstrom": 1.766}, "La": {"anions_around": 6.706, "median_bond_angstrom": 2.519}}, "largest_force_left_ev_angstrom": 0.021, "structure_from_learned_potential": {"lattice_angstrom": [[11.494, 0.0, 0.0], [0.0, 11.494, 0.0], [0.0, 0.0, 11.494]], "sites_fractional": [["O", 0.7636, 0.1242, 0.1114], ["La", 0.0395, 0.9985, 0.2221], ["O", 0.217, 0.1978, 0.5085], ["O", 0.2101, 0.0225, 0.6659], ["O", 0.2039, 0.145, 0.1493], ["O", 0.9828, 0.1749, 0.0742], ["Al", 0.8159, 0.5455, 0.9999], ["Al", 0.5627, 0.5602, 0.0014], ["Al", 0.6281, 0.078, 0.5259], ["Al", 0.2089, 0.9558, 0.9389], ["Al", 0.1649, 0.8833, 0.7049], ["Al", 0.8448, 0.2031, 0.4358], ["Al", 0.166, 0.3419, 0.5004], ["O", 0.0793, 0.3493, 0.6313], ["O", 0.3138, 0.7567, 0.2399], ["O", 0.5869, 0.0674, 0.903], ["Al", 0.9855, 0.7343, 0.5944], ["O", 0.5427, 0.6561, 0.887], ["O", 0.6876, 0.832, 0.1201], ["La", 0.1113, 0.6841, 0.1168], ["O", 0.2904, 0.4054, 0.7849], ["O", 0.1975, 0.8944, 0.0815], ["La", 0.6499, 0.2647, 0.993], ["Al", 0.6995, 0.6986, 0.1909], ["O", 0.7119, 0.1335, 0.4148], ["O", 0.8962, 0.1743, 0.5772], ["O", 0.4114, 0.2088, 0.3017], ["O", 0.0892, 0.3818, 0.3744], ["O", 0.3965, 0.0055, 0.2112], ["La", 0.222, 0.2192, 0.7434], ["La", 0.336, 0.4133, 0.9809], ["Al", 0.8935, 0.5558, 0.7665], ["O", 0.4241, 0.1987, 0.0392], ["La", 0.8707, 0.3085, 0.1923], ["O", 0.6745, 0.2126, 0.7404], ["O", 0.0355, 0.7922, 0.2809], ["O", 0.0451, 0.8713, 0.6068], ["O", 0.3623, 0.9758, 0.9231], ["Al", 0.3543, 0.1501, 0.1712], ["O", 0.2805, 0.4378, 0.5302], ["La", 0.1832, 0.5462, 0.7187], ["O", 0.4979, 0.8338, 0.6977], ["La", 0.6143, 0.5639, 0.7235], ["Al", 0.441, 0.6923, 0.1829], ["O", 0.7756, 0.5885, 0.8565], ["La", 0.0619, 0.0588, 0.5167], ["O", 0.8319, 0.4793, 0.6498], ["Al", 0.8754, 0.0834, 0.0127], ["O", 0.8272, 0.3937, 0.0065], ["O", 0.1779, 0.5532, 0.9631], ["Al", 0.5313, 0.2446, 0.6898], ["O", 0.423, 0.1999, 0.793], ["O", 0.5208, 0.3905, 0.6482], ["La", 0.9042, 0.8152, 0.901], ["O", 0.8175, 0.6601, 0.2767], ["O", 0.6909, 0.5889, 0.0813], ["O", 0.8336, 0.1237, 0.8704], ["O", 0.8879, 0.727, 0.4823], ["O", 0.564, 0.9506, 0.4614], ["O", 0.0436, 0.4352, 0.1325], ["Al", 0.7076, 0.0554, 0.7954], ["O", 0.9917, 0.4632, 0.8368], ["O", 0.5635, 0.6911, 0.2807], ["O", 0.0794, 0.6204, 0.5463], ["O", 0.631, 0.7185, 0.5449], ["O", 0.1438, 0.3176, 0.9503], ["Al", 0.533, 0.6727, 0.4345], ["Al", 0.3351, 0.8838, 0.1482], ["Al", 0.0634, 0.448, 0.9758], ["La", 0.4854, 0.391, 0.2749], ["O", 0.1579, 0.0965, 0.9104], ["O", 0.2905, 0.3923, 0.1888], ["Al", 0.1258, 0.1888, 0.0268], ["La", 0.1997, 0.7425, 0.4129], ["O", 0.8427, 0.9194, 0.315], ["Al", 0.8919, 0.7784, 0.3387], ["O", 0.249, 0.7643, 0.6623], ["Al", 0.4201, 0.4728, 0.5675], ["O", 0.9393, 0.9488, 0.0424], ["O", 0.1853, 0.9623, 0.3861], ["O", 0.6428, 0.3348, 0.1767], ["Al", 0.4387, 0.1069, 0.9131], ["La", 0.6788, 0.9914, 0.2473], ["O", 0.5485, 0.4284, 0.9285], ["Al", 0.1555, 0.4373, 0.2457], ["O", 0.5015, 0.5219, 0.4445], ["O", 0.9531, 0.1453, 0.3419], ["O", 0.4536, 0.5582, 0.1115], ["O", 0.4446, 0.8019, 0.0782], ["O", 0.1584, 0.5863, 0.2811], ["O", 0.5067, 0.1609, 0.5638], ["La", 0.5551, 0.8533, 0.918], ["O", 0.9557, 0.6889, 0.7353], ["O", 0.1251, 0.8628, 0.8508], ["O", 0.9346, 0.6396, 0.02], ["Al", 0.6024, 0.8653, 0.5888], ["La", 0.8855, 0.2885, 0.7327], ["Al", 0.3943, 0.7434, 0.6322], ["O", 0.4039, 0.7481, 0.4774], ["O", 0.8303, 0.3492, 0.3925], ["O", 0.7414, 0.9055, 0.8442], ["La", 0.9229, 0.5118, 0.452], ["O", 0.6798, 0.9937, 0.6459], ["O", 0.4133, 0.595, 0.6632], ["La", 0.3634, 0.0635, 0.4344]]}, "structure_after_r2scan": {"lattice_angstrom": [[11.579, -0.129, 0.259], [-0.129, 11.7, 0.069], [0.259, 0.069, 11.205]], "sites_fractional": [["O", 0.7578, 0.1196, 0.1098], ["La", 0.0394, 0.9974, 0.2207], ["O", 0.2138, 0.196, 0.5178], ["O", 0.2263, 0.0114, 0.6571], ["O", 0.1981, 0.1479, 0.1489], ["O", 0.9785, 0.1742, 0.073], ["Al", 0.818, 0.5288, 0.0084], ["Al", 0.5742, 0.5647, 0.9953], ["Al", 0.6281, 0.0844, 0.5153], ["Al", 0.2079, 0.9592, 0.9392], ["Al", 0.1739, 0.8753, 0.7047], ["Al", 0.8558, 0.1966, 0.4438], ["Al", 0.1722, 0.3398, 0.5033], ["O", 0.0887, 0.3486, 0.6428], ["O", 0.3103, 0.7529, 0.2304], ["O", 0.5836, 0.0715, 0.9026], ["Al", 0.9824, 0.7324, 0.606], ["O", 0.5646, 0.6654, 0.8805], ["O", 0.7178, 0.8125, 0.1048], ["La", 0.1101, 0.6888, 0.1087], ["O", 0.2991, 0.4053, 0.7761], ["O", 0.1992, 0.8974, 0.0863], ["La", 0.6442, 0.2651, 0.9932], ["Al", 0.7075, 0.6877, 0.1914], ["O", 0.7244, 0.1338, 0.4046], ["O", 0.8994, 0.1676, 0.5883], ["O", 0.3914, 0.2155, 0.3071], ["O", 0.0953, 0.3814, 0.382], ["O", 0.3867, 0.0115, 0.2184], ["La", 0.2289, 0.2186, 0.7417], ["La", 0.3418, 0.4176, 0.9759], ["Al", 0.895, 0.5574, 0.7729], ["O", 0.4209, 0.2031, 0.0407], ["La", 0.8548, 0.2939, 0.1981], ["O", 0.6762, 0.2172, 0.7369], ["O", 0.0298, 0.7956, 0.2763], ["O", 0.0557, 0.8625, 0.6079], ["O", 0.3604, 0.9829, 0.9229], ["Al", 0.3457, 0.1517, 0.1756], ["O", 0.2936, 0.43, 0.521], ["La", 0.1825, 0.5404, 0.7224], ["O", 0.4831, 0.8424, 0.6854], ["La", 0.6272, 0.563, 0.7129], ["Al", 0.4463, 0.7028, 0.1763], ["O", 0.7709, 0.5664, 0.8656], ["La", 0.0619, 0.0519, 0.528], ["O", 0.8398, 0.4857, 0.6496], ["Al", 0.8741, 0.0857, 0.0075], ["O", 0.8248, 0.3798, 0.0106], ["O", 0.1802, 0.55, 0.9611], ["Al", 0.5379, 0.2498, 0.6852], ["O", 0.4265, 0.2048, 0.7924], ["O", 0.5298, 0.3945, 0.6463], ["La", 0.8634, 0.8076, 0.9312], ["O", 0.8154, 0.6548, 0.2872], ["O", 0.6922, 0.5732, 0.0914], ["O", 0.8318, 0.128, 0.8648], ["O", 0.8927, 0.7271, 0.4895], ["O", 0.5618, 0.9597, 0.4505], ["O", 0.0368, 0.4238, 0.1374], ["Al", 0.7068, 0.0624, 0.7901], ["O", 0.9934, 0.4684, 0.8418], ["O", 0.5668, 0.701, 0.274], ["O", 0.0734, 0.6179, 0.5576], ["O", 0.6263, 0.7304, 0.5372], ["O", 0.1453, 0.3183, 0.9463], ["Al", 0.5331, 0.6746, 0.4297], ["Al", 0.3353, 0.8894, 0.151], ["Al", 0.0657, 0.4443, 0.9797], ["La", 0.4732, 0.3928, 0.2793], ["O", 0.1571, 0.0969, 0.9101], ["O", 0.286, 0.4075, 0.1853], ["Al", 0.123, 0.1915, 0.0263], ["La", 0.1921, 0.7477, 0.4128], ["O", 0.8321, 0.9104, 0.3175], ["Al", 0.8875, 0.7763, 0.3431], ["O", 0.2475, 0.7523, 0.6601], ["Al", 0.4248, 0.4728, 0.5727], ["O", 0.9351, 0.9538, 0.0367], ["O", 0.1818, 0.9595, 0.3867], ["O", 0.6319, 0.3268, 0.1831], ["Al", 0.4382, 0.1118, 0.9142], ["La", 0.6775, 0.9734, 0.2391], ["O", 0.5526, 0.4333, 0.9264], ["Al", 0.1485, 0.441, 0.2451], ["O", 0.5097, 0.5256, 0.4437], ["O", 0.9638, 0.1337, 0.3516], ["O", 0.4556, 0.5739, 0.1008], ["O", 0.4617, 0.8262, 0.0861], ["O", 0.13, 0.5877, 0.2834], ["O", 0.5113, 0.1687, 0.557], ["La", 0.5388, 0.8604, 0.8933], ["O", 0.9381, 0.6982, 0.7512], ["O", 0.1376, 0.8582, 0.8558], ["O", 0.932, 0.627, 0.0293], ["Al", 0.597, 0.8738, 0.5789], ["La", 0.8876, 0.2961, 0.7329], ["Al", 0.3925, 0.7379, 0.6256], ["O", 0.4006, 0.7423, 0.4672], ["O", 0.8469, 0.3425, 0.4033], ["O", 0.7317, 0.9138, 0.8404], ["La", 0.935, 0.5167, 0.4385], ["O", 0.671, 1.0, 0.6397], ["O", 0.42, 0.5958, 0.6645], ["La", 0.3582, 0.063, 0.444]]}, "run_times": ["r²SCAN and HSE06 on the channel's crystal in our DFT code (8 atoms): 44 s on 16 vCPUs (Intel Xeon).", "melt, quench and vibrations of the glass with PET-MAD, 6 runs (105 atoms): 1,071 to 1,302 s each on 4 vCPUs (Intel Xeon).", "r²SCAN relaxation of the glass in our DFT code, 6 runs (105 atoms): 210 to 512 s each on 16 vCPUs (AMD EPYC, Intel Xeon).", "levels of the glass in our DFT code, once with HSE06 and twice with dielectric-dependent PBE0, 6 runs (105 atoms): 208 to 375 s each on 16 vCPUs (AMD EPYC).", "melt and quench of the insulator on the channel with PET-MAD, 10 runs (234 atoms): 540 to 1,169 s each on 16 vCPUs (AMD EPYC, Intel Xeon).", "r²SCAN relaxation of the stack in our DFT code, 10 runs (234 atoms): 263 to 617 s each on 16 vCPUs (AMD EPYC, Intel Xeon)."]}